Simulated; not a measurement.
{"formula": "CuHg2BS4", "space_group": "I-4", "property": "Raman spectrum", "method": {"name": "harmonic modes at Γ, from force constants, Born charges and Raman tensors by perturbation theory in r²SCAN, with Placzek's formula for a powder's areas at 532 nm and 300 K, off resonance", "program": "The DFT code, with our own scripts for the modes, their symmetries and their areas", "known_error": "In our tests on 40 insulators, half of 110 measured Raman lines were met within 1.4%, and nine in ten within 7%."}, "notes": ["Strongest means of largest area. Widths aren't calculated, and a narrow line may stand taller.", "Only a few kinds of bond are examined in naming a mode's motion, so it may also stretch others.", "Copper's filled 3d levels lie too high in r²SCAN, which often makes the gap far too narrow, so the electrons' response may be several times too large.", "Stability away from Γ wasn't calculated.", "The values leave out spin–orbit coupling.", "The remaining notes are on the crystal's structure and ground state.", "r²SCAN puts Cu's and Ag's filled d levels too high, so such a compound's gap is typically 0.6 to 1.1 eV too narrow, and can close."], "caution": "Some of these results are doubtful; see the notes after them.", "structure": {"cell": {"a": 5.493, "c": 10.195}, "sites": [["Cu", "2a", 0, 0, 0], ["Hg", "2b", 0, 0, 0.5], ["Hg", "2c", 0, 0.5, 0.25], ["B", "2d", 0, 0.5, 0.75], ["S", "8g", 0.1786, 0.2794, 0.8638]], "relaxed_in": "r²SCAN", "starting_structure": "a calculated one from the Alexandria database"}, "values": {"lines_allowed_by_symmetry": 15, "strongest_line_cm-1": null, "strongest_line_percent_of_area": null, "strongest_line_efficiency_1e-9_per_cm_per_sr": null, "total_efficiency_1e-9_per_cm_per_sr": null, "lines": [{"frequency_cm-1": 35, "symmetry": "E", "area_percent_of_strongest": null, "kinetic_energy_and_motion": "Hg 86%"}, {"frequency_cm-1": 52, "symmetry": "B", "area_percent_of_strongest": null, "kinetic_energy_and_motion": "Hg 41%, Cu 30%, S 25%"}, {"frequency_cm-1": 53, "symmetry": "B", "area_percent_of_strongest": null, "kinetic_energy_and_motion": "Hg 86%"}, {"frequency_cm-1": 94, "symmetry": "E", "area_percent_of_strongest": null, "kinetic_energy_and_motion": "Cu 58%, Hg 29%"}, {"frequency_cm-1": 162, "symmetry": "B", "area_percent_of_strongest": null, "kinetic_energy_and_motion": "S 46%, Cu 46%; stretches Cu–S"}, {"frequency_cm-1": 165, "symmetry": "E", "area_percent_of_strongest": null, "kinetic_energy_and_motion": "S 63%, Cu 19%; shifts BS₄ groups"}, {"frequency_cm-1": 250, "symmetry": "E", "area_percent_of_strongest": null, "kinetic_energy_and_motion": "S 90%; turns BS₄ groups"}, {"frequency_cm-1": 281, "symmetry": "A", "area_percent_of_strongest": null, "kinetic_energy_and_motion": "S 100%; turns BS₄ groups"}, {"frequency_cm-1": 287, "symmetry": "A", "area_percent_of_strongest": null, "kinetic_energy_and_motion": "S 100%; bends BS₄ groups"}, {"frequency_cm-1": 314, "symmetry": "B", "area_percent_of_strongest": null, "kinetic_energy_and_motion": "S 95%; bends BS₄ groups"}, {"frequency_cm-1": 329, "symmetry": "E", "area_percent_of_strongest": null, "kinetic_energy_and_motion": "S 94%; bends BS₄ groups"}, {"frequency_cm-1": 333, "symmetry": "B", "area_percent_of_strongest": null, "kinetic_energy_and_motion": "S 95%; bends BS₄ groups"}, {"frequency_cm-1": 393, "symmetry": "A", "area_percent_of_strongest": null, "kinetic_energy_and_motion": "S 100%; stretches B–S symmetrically"}, {"frequency_cm-1": 573, "symmetry": "E", "area_percent_of_strongest": null, "kinetic_energy_and_motion": "B 87%; stretches B–S antisymmetrically"}, {"frequency_cm-1": 600, "symmetry": "B", "area_percent_of_strongest": null, "kinetic_energy_and_motion": "B 87%; stretches B–S antisymmetrically"}], "optical_modes_by_where_symmetry_allows_them": {"Raman": "3A", "Raman and infrared": "6B + 6E"}, "mean_electronic_permittivity": 10.06}, "ground_state": {"method": "r²SCAN", "program": "dft", "energy_above_hull_meV_per_atom": 34, "magnetic_order": "none"}, "notes_on_the_results": {"notes": ["In r²SCAN the least direct gap is only 0.44 eV, under our limit of 0.7 eV, below which a response of third order depends strongly on the gap, and may not be converged. So the lines' areas are unsettled, and nothing that rests on them counts as a value.", "Its lines under 50 cm⁻¹ aren't counted among the strongest, in the shares or in the efficiencies. They lie close to the laser's own line, and their areas go nearly as the inverse square of an unsure frequency. As calculated, and in percent of the strongest line above 50 cm⁻¹, the area is 16 at 35 cm⁻¹.", "By the unsettled areas, the line of largest area above 50 cm⁻¹, at 287 cm⁻¹ and of symmetry A, has an efficiency of 15517 × 10⁻⁹ per cm and steradian, and 23% of the area of all the transverse lines above 50 cm⁻¹. Together, they have 67691 × 10⁻⁹ per cm and steradian.", "The line at 52 cm⁻¹ is 66% as strong as the strongest, so the calculation's error could make them change places.", "In the vibration at 287 cm⁻¹, with the largest move of an atom taken as 0.1 Å, the first-order changes of length include +0.04 Å for Cu–S (2.29 Å long) and −0.09 to +0.02 Å for Hg–S (2.55 to 2.61 Å long, and changing most at 2.61).", "With a least direct gap of only 0.44 eV in r²SCAN, the Raman strengths are rough, and in our test a gap of 1.2 eV gave ZnO the wrong strongest line. They grow fast as a gap narrows, so any error in the gap shows in them, and a laser of 2.33 eV that is near the real gap, or above it, gives other strengths, by resonance.", "Polar modes are given at their transverse frequencies, with only the Raman area that is scattered within about 15 cm⁻¹ of those. Their longitudinal and oblique waves scatter at other frequencies, up to 613 cm⁻¹, and are left out of the lines, the total and the shares."]}, "run_times": {"this_property": ["r²SCAN DFPT Γ-point phonons, permittivity and Born charges with their ground state (8 atoms, 245 k-points, further k-points of its own for the field's response): 68 s on 16 vCPUs (AMD EPYC).", "r²SCAN DFPT Raman tensors and χ⁽²⁾ with their ground state (8 atoms, 5×5×5 k-mesh, 8×8×8 k-mesh for the density and further k-points of its own for the field's response): 7.5 min on 16 vCPUs (AMD EPYC).", "Together these used 2.3 vCPU-hours."]}}